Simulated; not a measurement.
{"formula": "Ca2SeS", "space_group": "R-3m", "property": "band gap", "method": {"name": "HSE06, without phonons or spin–orbit coupling, but for the values that name the coupling", "program": "dft", "known_error": "In our tests on 150 semiconductors to which it gave 1 to 4 eV, HSE06 missed the measured gap by 0.3 eV on average, and was up to about 1 eV too narrow in ionic ones."}, "notes": ["The change that spin–orbit coupling makes to the gap is from HSE06 made self-consistent with it.", "In our tests on 16 gaps under 4 eV, HSE06 with the coupling was 0.2 eV narrower than measured on average, and it can be 1 eV narrower in an ionic crystal.", "Coordinates of k are in the reciprocal axes of the conventional cell."], "values": {"band_gap_eV": 3.08, "gap_type": "indirect", "valence_top_at": "Γ", "conduction_bottom_at": "zone-boundary point k = (0, 0.5, 1)", "least_direct_gap_eV": 3.97, "least_direct_gap_at": "zone-boundary point k = (0, 0.5, 1)", "band_gap_with_spin_orbit_eV": 2.97, "least_direct_gap_with_spin_orbit_eV": 3.92}, "structure": {"cell": {"a": 4.11, "c": 20.158}, "sites": [["Ca", "6c", 0, 0, 0.2471], ["Se", "3a", 0, 0, 0], ["S", "3b", 0, 0, 0.5]], "relaxed_in": "r²SCAN", "starting_structure": "a calculated one from the Alexandria database"}, "ground_state": {"method": "r²SCAN", "program": "dft", "energy_above_hull_meV_per_atom": 7, "band_gap_eV": 2.55, "magnetic_order": "none"}, "run_times": {"this_property": ["HSE06 single point with band energies (4 atoms, 108 k-points, bands at 1 k-point): 9 s on 16 vCPUs (AMD EPYC).", "r²SCAN+SOC single point with band energies (4 atoms, 64 k-points, with a search for the band edges over many further k-points): 7 s on 16 vCPUs (AMD EPYC).", "HSE06+SOC single point (4 atoms, 108 k-points): 29 s on 16 vCPUs (AMD EPYC).", "Together these used 12 vCPU-minutes."]}}